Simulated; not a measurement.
{"formula": "Li2OsO4", "space_group": "P-1", "property": "magnetic ground state among collinear orders", "method": {"name": "r²SCAN", "program": "dft", "known_error": "On insulators without a U in our tests, it told rightly whether a magnet has a net moment or is an antiferromagnet in 124 of 135, missed measured ordered moments by 0.4 μB on average, and gave an order to 9 of 22 that really have none. Its competing phases and elements may have used any of our builds. Put on one zero, their energies agreed within 0.13 meV per atom in nine of ten, but about one magnetic run in fifty ended in another state."}, "notes": ["The moments are spins alone, and a site's is that within a sphere whose radius is about 0.4 of its atom's shortest bond. That holds only a third to three quarters of a 4d or 5d ion's spin.", "A label such as O1 counts that element's sites, in the structure's order.", "The values with spin–orbit coupling rest on a further run, with no atom moved and the spins started along c. All the others leave it out.", "The magnetic orders were compared without spin–orbit coupling, which is strong on Os, and can change which is lowest."], "caution": "Some of these results are doubtful; see the notes after them.", "structure": {"cell": {"a": 5.203, "b": 5.383, "c": 5.765, "alpha": 114.76, "beta": 90.44, "gamma": 92.41}, "sites": [["Li", "2i", 0.1969, 0.0898, 0.1764], ["Li", "2i", 0.2878, 0.8381, 0.5069], ["Os", "2i", 0.2452, 0.4749, 0.8401], ["O", "2i", 0.0814, 0.7173, 0.1987], ["O", "2i", 0.1525, 0.7626, 0.7802], ["O", "2i", 0.3448, 0.2238, 0.5341], ["O", "2i", 0.4053, 0.3257, 0.0492]], "relaxed_in": "r²SCAN", "starting_structure": "a calculated one, made by putting other elements into a structure from the Materials Project or the Crystallography Open Database and relaxing it with the learned potential PET-OMat"}, "values": {"magnetic_order": "antiferromagnetic", "kind_of_order_is_decided_in_this_method": true, "net_moment_μB_per_formula_unit": 0.0, "site_moments_μB": {"Os": [0.68, -0.68], "O1": [0.12, -0.12], "O4": [0.03, -0.03], "O3": [0.16, -0.16], "O2": [0.11, -0.11]}, "with_spin_orbit": {"sizes_of_spin_moments_μB": {"Os": 0.65, "O": {"from": 0.03, "to": 0.16}}}, "without_it_on_the_same_k_points": {"sizes_of_spin_moments_μB": {"Os": 0.68, "O": {"from": 0.03, "to": 0.16}}}, "list_of_orders_from_another_structure_or_filling": [{"order": "spins opposed in all of the Os–Os pairs at 3.10 Å, half at 5.64 Å, none at 5.74 Å and all at 7.16 Å", "energy_meV_per_magnetic_atom": -45}, {"order": "spins opposed in half of the Os–Os pairs at 3.10 Å, half at 5.64 Å, none at 5.74 Å and half at 7.16 Å", "energy_meV_per_magnetic_atom": -44}, {"order": "spins opposed in all of the Os–Os pairs at 3.10 Å, half at 5.64 Å, none at 5.74 Å and none at 7.16 Å", "energy_meV_per_magnetic_atom": -43}, {"order": "the ground state's order (spins opposed in half of the Os–Os pairs at 3.10 Å, half at 5.64 Å, all at 5.74 Å and half at 7.16 Å)", "energy_meV_per_magnetic_atom": -41}, {"order": "parallel spins", "energy_meV_per_magnetic_atom": 0}]}, "ground_state": {"method": "r²SCAN", "program": "dft", "energy_above_hull_meV_per_atom": 8}, "notes_on_the_results": {"notes": ["By their coarse meshes of k-points, the list's energies can be several meV off.", "The runs in the list of orders had another structure, spin state or filling of the orbitals than the ground state, so their energies don't measure the coupling of its spins.", "The crystal's relaxation began in space group C2/c with 14 atoms in the primitive cell, and didn't keep that symmetry.", "Spins are parallel out to 3.11 Å, and opposed in all of the Os–Os pairs at 3.15 Å.", "This is the lowest state found from 12 collinear starts. The list's distances and energies, per Os, are from rougher runs with fewer k-points, on the structure to which parallel spins first relaxed. With the two compared states relaxed and with the full k-points, this state lies 70 meV per Os below parallel spins. The order that is lowest in the list was relaxed too, and ended clearly higher. The list leaves out further states, from −41 up.", "Parallel spins gain 48 meV per Os by a distortion that changes the crystal's symmetry, to which an opposed order led, and the comparison allows for that.", "Without a U, the gap in r²SCAN of a compound with moments on an open d shell can be several times too narrow."]}}